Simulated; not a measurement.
{"property": "capture of carriers at a defect's level", "host": "α-Al₂O₃", "formula": "Al2O3", "space_group": "R-3c", "defect": "Hf on a site of Al next to La on a site of Al", "symbol": "Hf_Al–La_Al", "level": "(+3/+2)", "series": ["Capture at the levels of Hf_Al–La_Al in α-Al₂O₃", "Capture at the (+3/+2) level of Hf_Al in α-Al₂O₃, alone and with a neighbouring defect", "Capture at the (+3/+2) level of La_Al in α-Al₂O₃, alone and with a neighbouring defect"], "method": "Every value is calculated by DFT, and not measured, in our plane-wave PAW DFT code. Each is under its method's name: the screened hybrid HSE06; DD-r²SCAN, which is r²SCAN with a share of 1/ε∞ = 0.322 of unscreened exact exchange; the middle-range hybrid HISS; or plain r²SCAN, whose gap is too narrow. The cell has 190 sites, on r²SCAN's lattice, with one mean-value k-point and smooth cutoffs centred on 510 eV (HSE06 and HISS) and 540 eV (DD-r²SCAN and r²SCAN). Each charge's start came from a search of many sites, shapes and spins in r²SCAN and HSE06, on an earlier build. HSE06 relaxed those starts. To find two states that a downhill path joins, one charge's structure is then given the other charge and relaxed. Each method relaxed both states at those spins, and followed each along the line through the minima, with closed shells kept unpolarised. Lower electronic states were searched for at both minima's structures, and not at the other points. The points take a looser SCF tolerance than the default, which moved a test's energy by under 0.2 meV. Where the carrier leaves its orbital on the defect, the difference of the two curves is extended as a straight line. Levels have Kumagai and Oba's correction (Phys. Rev. B 89, 195205), and count from that method's own band edges. The ions beyond the cell are added, as a second vibration that a point charge displaces, to the relaxation energies, Huang–Rhys factors, light, barriers and cross-sections. Cross-sections follow Alkauskas, Yan and Van de Walle (Phys. Rev. B 90, 075202), on each method's anharmonic curves. All take HSE06's electron–phonon coupling with the bands within 26 meV of the edge, uncorrected for the cell's charge, and a point charge's Sommerfeld factor at HSE06's harmonic mean mass. That analysis is by our own code. There is no spin–orbit coupling, dispersion term, vibrational entropy or narrowing of the gap by vibrations.", "lab_check": {"result": "This kind missed most of the marks that were set before it was compared with measurements. Only its levels passed. The figures are HSE06's, mostly for Si, Ge and GaN, and no gate oxide or silicon nitride was checked.", "levels": "Passed in HSE06 and DD-r²SCAN, and missed in the other two. 55 of 57 were found, and missed by 0.13 eV on average (10% of the gap), and by up to 0.67. DD-r²SCAN's missed by 0.13, HISS's by 0.18 and r²SCAN's by 0.28. Differences within a host missed by 0.14 eV, which is 90% of their mean size, though those over 0.2 eV had the right sign in 93% of pairs. The only three in oxides (Ga₂O₃ and ZnO) were all about 0.4 eV too shallow (34 to 71% of their depth). HSE06's gaps of GaN and AlN are 8% too narrow, and the other hybrids' 5 to 16% too wide. Oxides' gaps may be further off.", "relaxation_energies": "Missed. 20 were too large by 0.17 eV on average (53% of the measured mean), as an offset and not a factor, and the other hybrids' were larger still. In GaN about 0.07 eV of that comes from how the measured ones are defined. Changes within a host were good to 28%, and those over 0.1 eV had the right sign in 96% of pairs. Ten phonon energies were 37% too low, largely as they leave out the ions beyond the cell.", "light": "Missed. All 16 energies were too low, by 0.45 eV on average (17%; DD-r²SCAN's missed by 12% and HISS's by 11%) and by up to 1.3 in ZnO, though changes over 0.2 eV within a host all had the right sign. Ten widths in GaN were within 11% on average, but their order was unreliable.", "cross_sections": "Missed badly. 30 of 44 got a value. The 16 that release under three times their relaxation energy were off by a median factor of 10, and by up to 10⁵. The other 14 were off by a median factor of about 6,000, and by up to 10¹⁰ or more, nearly all too low, as were all 7 at attractive centres.", "barriers": "Missed. The cross-sections' own had a value for only 11, which missed by 0.02 eV on average, or as much as their size. Of the 16 classical barriers on the curves, 8 were under 0.1 eV, and the rest were 0.12 to 2.3 eV. So a high barrier or a small cross-section here doesn't show that the real capture is slow."}, "known_error": "A random sample, of 69 levels of 25 defects, was repeated in HSE06 in a cell about twice as large, at one k-point. In gaps over 2 eV the levels moved by 0.3% of the gap on average, the relaxation energies by 1.5% of their mean and the barriers by 5% of theirs. In narrower gaps those were 1.3%, 7% and 27%, the last mostly in a few cases. Cross-sections typically moved under twofold, but at worst by over 10⁵ (in Ge). By the later, fuller set of those repeats, about one in nine distances between the minima, and one in seven Huang–Rhys factors, moved by 10% or more. Searching 26 crossings in all coordinates changed their barriers by about 20% of their mean, and lowered 5 by over 0.1 eV. In a small cell, VASP's HSE06 repeated 172 sums of the two relaxation energies to 0.3% of their mean in the wider gaps, and to 0.5% in the narrower. In one more it ended in another electronic state, and was 55% higher. A barrier that rests on an extended curve is rough. Searching 61 defects again, with three times the random moves, found a lower state at 7 of their 183 stable charges (4%).", "definitions": "Q is the mass-weighted distance along the straight line from the higher charge's minimum (x = 0) to the lower's (x = 1). A charge's relaxation energy is its energy at the other's structure above its own minimum. Its phonon energy is from the cell's curvature along Q about that minimum, and its Huang–Rhys factor counts the phonons in its relaxation. A barrier on the curves is the least classical energy at which the two states meet, with the carrier at its band's edge. Tunnelling or a crossing off the line can make a real activation energy far lower, and a repulsive centre's field adds to it. Marcus's is (released − λ)²/4λ, for the mean relaxation energy λ, where the two are within twofold. A capture is inverted if it releases more than the final charge's relaxation energy. Light's energies are vertical ones, between the level and that band's edge. They're given where they lie in the gap and both charges keep the carrier on the defect, and don't show that it glows. A width is at half height, for a Gaussian. It takes one vibration along the line for all those in the cell, and so is narrower than they would give wherever soft and stiff ones both take part. A cross-section is for direct capture by many phonons alone, into one final structure, and is the coefficient over √(3kT/m), with the density-of-states mass. It leaves out capture through excited or hydrogen-like states, other vibrations, Auger capture and light, so a real one can be far larger. The carrier is taken to be in its band, though many oxides trap holes by themselves. A host's atom between the sites, with an empty site beside it, has sometimes just swung aside by about 1 Å, with its bonds whole. A small v is a vacancy.", "notes_with_values_in_HSE06_unless_they_name_another_method": ["Some of these results are doubtful; see the notes after them."], "band_gap_eV": {"HSE06": 8.11, "DD-r²SCAN": 10.15, "HISS": 9.45, "r²SCAN": 7.15}, "level_above_valence_band_eV": {"HSE06": 0.1, "DD-r²SCAN": 1.1, "HISS": 0.54, "r²SCAN": -0.47}, "distance_between_the_minima_u½Å": {"HSE06": 2.04, "DD-r²SCAN": 2.28, "HISS": 2.26, "r²SCAN": 1.24}, "longest_move_of_an_atom_Å": {"HSE06": 0.19, "DD-r²SCAN": 0.21, "HISS": 0.21, "r²SCAN": 0.07}, "part_of_each_relaxation_energy_from_ions_beyond_the_cell_eV": 0.39, "states": [{"charge": 3, "net_spin_μB": 2, "structure_in_HSE06": "One Hf lies on a 6-fold site of Al, with 6 O at 1.99 to 2.10 Å. One La lies 0.62 Å from a 6-fold site of Al, with 10 O at 2.12 to 3.03 Å. Those two atoms are 3.29 Å apart.", "relaxation_is_a_rough_one_from_an_extended_curve_in": "HSE06 and r²SCAN", "relaxation_energy_eV": {"HSE06": 1.31, "DD-r²SCAN": 1.42, "HISS": 1.37, "r²SCAN": 0.55}, "phonon_energy_meV": {"HSE06": 44, "DD-r²SCAN": 47, "HISS": 47, "r²SCAN": 29}, "Huang_Rhys_factor": {"HSE06": 25.0, "DD-r²SCAN": 26.0, "HISS": 25.0, "r²SCAN": 8.9}}, {"charge": 2, "net_spin_μB": 1, "structure_in_HSE06": "One Hf lies on a 6-fold site of Al, with 6 O at 1.99 to 2.09 Å. One La lies 0.63 Å from a 6-fold site of Al, with 11 O at 2.13 to 3.06 Å. Those two atoms are 3.28 Å apart.", "relaxation_energy_eV": {"HSE06": 1.5, "DD-r²SCAN": 1.92, "HISS": 1.91, "r²SCAN": 0.61}, "phonon_energy_meV": {"HSE06": 53, "DD-r²SCAN": 54, "HISS": 54, "r²SCAN": 38}, "Huang_Rhys_factor": {"HSE06": 24.0, "DD-r²SCAN": 32.0, "HISS": 32.0, "r²SCAN": 9.4}}], "electron_capture": {"reaction": "Hf_Al–La_Al(+3) + e⁻ → Hf_Al–La_Al(+2)", "centre": "attractive", "energy_released_eV": {"HSE06": 8.02, "DD-r²SCAN": 9.05, "HISS": 8.9, "r²SCAN": 7.62}, "barrier_rests_on_an_extended_curve_in": "HSE06, DD-r²SCAN, HISS and r²SCAN", "barrier_on_the_curves_eV": {"HSE06": "over 2.5", "DD-r²SCAN": "over 2.5", "HISS": "over 2.5", "r²SCAN": "over 2.5"}, "Marcus's_barrier_eV": {"HSE06": "over 2.5", "DD-r²SCAN": "over 2.5", "HISS": "over 2.5", "r²SCAN": "over 2.5"}, "emitted_light_eV": {"HSE06": 6.52, "DD-r²SCAN": 7.13, "HISS": 7.0, "r²SCAN": 7.0}, "its_width_at_0_K_eV": {"DD-r²SCAN": 0.79, "HISS": 0.79}, "doubts_on_the_cross_section": "In HSE06 the capture releases over three times its relaxation energy, where one vibration gives far too little, and other routes usually take over. The coupling was taken at a minimum beyond the stretch over which the curves follow one orbital, so it may be another orbital's. An attractive centre often captures much faster through its hydrogen-like states.", "direct_multiphonon_cross_section_at_300_K_cm²": {"HSE06": "under 1e-24", "DD-r²SCAN": "under 1e-24", "HISS": "under 1e-24", "r²SCAN": "under 1e-24"}, "in_HSE06": {"coupling_eV_per_u½Å": 0.009, "coupling_taken_at": "Hf_Al–La_Al(+3)", "Sommerfeld_factor_at_300_K": 30.0}}, "hole_capture": {"reaction": "Hf_Al–La_Al(+2) + h⁺ → Hf_Al–La_Al(+3)", "centre": "repulsive", "energy_released_eV": {"HSE06": 0.1, "DD-r²SCAN": 1.1, "HISS": 0.54, "r²SCAN": -0.47}, "barrier_rests_on_an_extended_curve_in": "HSE06, DD-r²SCAN and r²SCAN", "barrier_on_the_curves_eV": {"DD-r²SCAN": 0.05}, "Marcus's_barrier_eV": {"HSE06": 0.3, "DD-r²SCAN": 0.05, "HISS": 0.18, "r²SCAN": 0.47}, "absorbed_light_that_frees_the_carrier_eV": {"HSE06": 1.6, "DD-r²SCAN": 3.02, "HISS": 2.45, "r²SCAN": 0.15}, "doubts_on_the_cross_section": "The coupling was taken at a minimum beyond the stretch over which the curves follow one orbital, so it may be another orbital's. A point charge overstates the repulsion of so heavy or weakly screened a carrier.", "direct_multiphonon_cross_section_at_300_K_cm²": {"HSE06": "under 1e-24", "DD-r²SCAN": 1.4e-20, "HISS": 7.5e-23}, "in_HSE06": {"coupling_eV_per_u½Å": 0.028, "coupling_taken_at": "Hf_Al–La_Al(+3)", "Sommerfeld_factor_at_300_K": 5.9e-06}}, "agreement_between_methods": {"the_level_lies": {"in the gap's lower half": "HSE06, DD-r²SCAN and HISS", "outside the gap": "r²SCAN"}, "the_lower_barrier_on_the_curves_is": {"the hole's": "HSE06, DD-r²SCAN, HISS and r²SCAN"}, "the_electron's_capture_is": {"inverted": "HSE06, DD-r²SCAN, HISS and r²SCAN"}, "the_hole's_capture_is": {"not inverted": "HSE06, DD-r²SCAN, HISS and r²SCAN"}, "range_of_λ_among_the_hybrids_as_percent_of_its_mean": 17}, "atoms_in_HSE06": {"orbital_that_takes_the_carrier": "By Löwdin's projections at x = 0.5 and one k-point, which can make like atoms differ, it has 41% on O13 (mostly p), 28% on O8 (mostly p) and 6% on La1 (mostly d), and 13% on the half of the atoms that is furthest from the defect.", "bonds_and_near_distances_that_change_most_Å_from_+3_to_+2": ["O13–Al1 2.273 → 2.000", "O8–O13 2.12 → 2.31", "Al3–O13 1.939 → 1.804", "Al1–O10 1.802 → 1.905", "Al2–O15 1.876 → 1.968", "O8–La1 2.217 → 2.127", "O11–La1 3.141 → 3.061"], "columns": "atom | place at x = 0, in Å from the defect's middle | move to x = 1, in Å | moments at x = 0 and 1, in μB | Bader charges likewise", "nearest_atoms": ["Hf1 | -0.03 -0.03 -1.64 | 0.01 -0.01 0.02 | 0.00 0.00 | 2.75 2.75", "La1 | 0.03 0.03 1.64 | -0.08 0.02 0.01 | 0.07 0.04 | 2.14 2.12", "O1 | -0.82 -1.63 -2.50 | 0.01 0.00 -0.01 | 0.00 0.00 | -1.60 -1.60", "O2 | -1.01 1.48 -2.51 | 0.00 -0.01 0.00 | 0.00 0.00 | -1.60 -1.61", "O3 | 1.77 0.09 -2.51 | 0.00 0.00 0.00 | 0.00 0.00 | -1.60 -1.61", "O4 | -1.60 0.00 -0.27 | -0.02 -0.01 -0.02 | 0.01 0.00 | -1.57 -1.58", "O5 | 0.78 -1.40 -0.29 | 0.00 0.00 0.00 | 0.01 0.01 | -1.58 -1.57", "O6 | 0.80 1.36 -0.29 | -0.01 0.02 -0.01 | 0.00 0.00 | -1.58 -1.58", "O7 | -1.13 -1.74 1.88 | -0.01 -0.03 0.00 | 0.01 0.01 | -1.61 -1.61", "O8 | 2.21 -0.23 1.93 | -0.15 0.10 -0.04 | 0.28 0.01 | -1.41 -1.61", "O9 | -0.94 2.00 1.92 | -0.02 0.04 0.01 | 0.32 0.34 | -1.38 -1.37", "O10 | 0.66 -1.46 3.95 | 0.04 -0.01 -0.02 | 0.00 0.00 | -1.71 -1.71", "O11 | -3.10 -0.12 1.88 | 0.01 0.00 0.00 | 0.00 0.00 | -1.71 -1.71", "Al1 | 2.36 -1.45 3.34 | 0.10 0.04 -0.14 | 0.01 0.00 | 2.58 2.59", "O12 | -0.78 4.09 1.74 | -0.01 0.02 0.00 | 0.51 0.49 | -1.26 -1.28", "O13 | 3.95 -1.43 1.72 | -0.03 -0.05 0.12 | 0.54 0.00 | -1.22 -1.72", "O14 | -3.24 -2.70 1.84 | -0.01 -0.01 0.00 | 0.00 0.00 | -1.72 -1.72", "Al2 | 4.81 0.05 0.95 | -0.04 -0.09 0.07 | 0.01 0.00 | 2.59 2.59", "Al3 | 4.79 -2.83 2.77 | 0.00 0.03 -0.06 | 0.01 0.00 | 2.59 2.59", "O15 | 5.49 1.26 -0.31 | 0.00 -0.03 0.02 | 0.00 0.00 | -1.72 -1.72"]}, "curves_in_HSE06": {"columns": "x | Q in u½Å | the cell's energy in eV above its own minimum, of Hf_Al–La_Al(+3) | of Hf_Al–La_Al(+2). Brackets mark a point that the curve leaves out, as one charge's electrons are changing their state there or before it, and a dash one that wasn't obtained.", "points": ["-1.59 | -3.24 | 2.600 | –", "-1.17 | -2.39 | 1.402 | –", "-0.78 | -1.58 | 0.606 | –", "-0.40 | -0.81 | 0.154 | (1.437)", "0.00 | 0.00 | 0.000 | (1.103)", "0.25 | 0.51 | 0.057 | 0.714", "0.50 | 1.02 | 0.214 | 0.331", "0.75 | 1.53 | (0.422) | 0.085", "1.00 | 2.04 | (0.586) | 0.000", "1.32 | 2.69 | (0.804) | 0.152", "1.64 | 3.33 | (1.264) | 0.615", "1.95 | 3.96 | (2.052) | 1.418", "2.26 | 4.60 | – | 2.623"]}, "host_crystal": {"primitive_cell_Å": ["-4.7596 0.0000 0.0000", "2.3798 -4.1219 0.0000", "-2.3798 1.3740 4.3321"], "supercell_matrix": [[-2, -3, -1], [0, 2, -1], [3, 0, -1]], "nearest_image_Å": 12.7, "means_over_directions_in_r²SCAN": {"optical_permittivity": 3.1, "static_permittivity": 10.1, "mean_longitudinal_optical_phonon_meV": 108}, "masses_of_one_band_and_valley_in_HSE06": {"electron": {"density_of_states": 0.38, "harmonic_mean": 0.38}, "hole": {"density_of_states": 2.1, "harmonic_mean": 0.9}}}, "notes_on_the_results": {"notes_with_values_in_HSE06_unless_they_name_another_method": ["In the search for starts this pair at +3 lay above its separated parts at every Fermi level, so there it isn't bound, and would last only while they can't move.", "In HSE06, DD-r²SCAN, HISS and r²SCAN the carrier changes its orbital on the defect between the minima. The curves keep to one orbital, so barriers beyond that change are less sure.", "In r²SCAN the level lies outside the gap, so one of the two charges would give up its carrier to a band."]}, "run_times": ["HSE06 relaxation and search for lower electronic states in our DFT code, 3 runs (190 atoms): 32 to 42 s each on one H100.", "HSE06 in our DFT code: both charges' relaxations, the points of both curves, and the searches for lower electronic states (190 atoms): 204 s on one H100.", "HSE06 relaxation of the perfect supercell, and band edges in the primitive cell, in our DFT code (190 atoms): 22 s on one H200.", "HSE06 electron–phonon couplings with the band edges in our DFT code (190 atoms): 157 s on one H100.", "DD-r²SCAN in our DFT code: both charges' relaxations, the points of both curves, and the searches for lower electronic states (190 atoms): 292 s on one H100.", "DD-r²SCAN relaxation of the perfect supercell, and band edges in the primitive cell, in our DFT code (190 atoms): 14 s on one H200.", "HISS in our DFT code: both charges' relaxations, the points of both curves, and the searches for lower electronic states (190 atoms): 292 s on one H100.", "HISS relaxation of the perfect supercell, and band edges in the primitive cell, in our DFT code (190 atoms): 28 s on one H200.", "r²SCAN in our DFT code: both charges' relaxations, the points of both curves, and the searches for lower electronic states (190 atoms): 804 s on 32 vCPUs (Intel Xeon 6975P-C).", "r²SCAN relaxation of the perfect supercell, and band edges in the primitive cell, in our DFT code (190 atoms): 12 s on 32 vCPUs (AMD EPYC)."]}